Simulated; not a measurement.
{"formula": "Sc4PdSnO", "space_group": "Cmcm", "property": "Mössbauer parameters", "of": {"nucleus": "119Sn"}, "method": {"name": "r²SCAN", "program": "dft", "known_error": "In our tests its isomer shifts missed 27 measured ones by 0.12 mm/s on average, and its splittings were typically a quarter off, and too large for tin(II)."}, "notes": ["The parameters are for atoms at rest. Velocities are for the γ ray of 23.87 keV. The splitting has the sign of eQVzz, for the excited level's tabulated quadrupole moment Q of −132 mb (Stone, IAEA, INDC(NDS)-0833, 2021).", "The isomer shift is against CaSnO₃ or SnO₂, from the density at the nucleus by a straight line that is fitted to the measured shifts of 27 sites. How well it ranks similar crystals hasn't been tested.", "Spin–orbit coupling is left out, which can move the gradients at and beside Sn. In our tests it moved some heavy elements' by next to nothing, and Bi's in Bi₂Se₃ by over half."], "values": {"sites": {"Sn": {"isomer_shift_mm_per_s": 1.79, "quadrupole_splitting_mm_per_s": 0.38, "Vzz_1e21_V_per_m2": -4.53, "asymmetry": 0.17, "Vzz_axis": "along b (towards a neighbouring Sc)"}}}, "structure": {"cell": {"a": 6.102, "b": 14.399, "c": 6.099}, "sites": [["Sc", "4c", 0, 0.0625, 0.25], ["Sc", "4c", 0, 0.4107, 0.25], ["Sc", "8d", 0.25, 0.25, 0], ["Pd", "4c", 0, 0.8813, 0.25], ["Sn", "4c", 0, 0.6092, 0.25], ["O", "4c", 0, 0.2556, 0.25]], "relaxed_in": "r²SCAN", "starting_structure": "a calculated one from the Alexandria database"}, "ground_state": {"method": "r²SCAN", "program": "dft", "energy_above_hull_meV_per_atom": 109, "magnetic_order": "none"}, "notes_on_the_results": {"notes": ["By Löwdin's projections, Sn's valence shell holds 1.42 s and 3.63 p electrons, of which the p orbital along the axis of Vzz holds 1.22 electrons, and the two across it 1.20 each on average. These counts move charge from anions to cations, so they compare only between sites with like neighbours, and to about 0.03 electron. In our tests an imbalance of under 0.2 electron followed the gradient poorly. In a few test crystals an s electron was worth about +3.6 mm/s of shift, and a p electron −0.4."]}, "run_times": {"this_property": ["r²SCAN single point with electric field gradients, 2 runs (14 atoms): 17 s (320 k-points) and 30 s (864 k-points) on 16 vCPUs (Intel Xeon).", "r²SCAN single point (14 atoms, 320 k-points): 22 s on 16 vCPUs (Intel Xeon).", "Together these used 18 vCPU-minutes."]}}